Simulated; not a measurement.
{"formula": "BaPt4Au8", "space_group": "I4/mmm", "property": "optical response and colour of a metal", "method": {"name": "r²SCAN", "program": "dft", "known_error": "In our tests on 21 metals, its reflectance near 633 nm missed the measured one by 4 percentage points in the median, but by 19 to 28 in copper, TiN and AuAl₂, and in an earlier test by 38 in VN."}, "notes": ["The spectrum is that of independent particles, without local fields or spin–orbit coupling. The free electrons' damping isn't calculated, but taken as 0.1 eV. The transitions between bands are smeared by 0.1 eV, and their lifetimes, which would smooth peaks and dips, are left out.", "A reflectance is a flat surface's at normal incidence, and the colour is that of its mirror reflection in daylight. They and ε are means over polarisations. The film is free-standing and has that mean ε, and the sunlight is AM1.5G. The sphere is far smaller than the wavelength, and a value for a range is a mean over photon energy.", "r²SCAN puts the filled d bands of Au too high, so any transitions from them begin too low, in a true metal by some tenths of an eV.", "The lowest plasmon is taken as the first energy at which ε₁ rises through zero with an ε₂ under 2, or under 5 if that zero is sharp."], "structure": {"cell": {"a": 9.381, "c": 5.565}, "sites": [["Ba", "2a", 0, 0, 0], ["Pt", "8f", 0.25, 0.25, 0.25], ["Au", "8i", 0.3435, 0, 0], ["Au", "8j", 0.2735, 0.5, 0]], "relaxed_in": "r²SCAN", "starting_structure": "a calculated one from the Alexandria database"}, "values": {"unscreened_plasma_energy_of_free_electrons_eV": 4.37, "least_unscreened_plasma_energy_over_polarisations_eV": 4.22, "polarisation_of_plasmon_and_onset": "none, as they are those of the mean ε", "lowest_plasmon_eV": null, "interband_onset_eV": null, "reflectance_percent": {"450 nm": 47, "550 nm": 50, "633 nm": 55, "650 nm": 56}, "permittivity_at_633_nm": {"ε1": -3.8, "ε2": 15}, "interband_ε2": {"0.5 eV": 55, "0.75 eV": 53, "1 eV": 38, "1.25 eV": 24, "1.5 eV": 21, "2 eV": 15, "3 eV": 11, "5 eV": 5.7}, "plasmonic_quality_−ε1/ε2_at_633_nm": 0.25, "colour_CIELAB": {"L*": 76, "a*": 1, "b*": 4, "C*": 4}, "sunlight_absorbed_by_an_opaque_piece_percent": 40, "daylight_through_a_10_nm_film_percent": 31, "width_of_hyperbolic_range_eV": 0.0, "absorption_of_a_small_sphere_in_water_um2_per_um3": {"400 to 700 nm": 19, "700 to 1350 nm": 5.7}, "mean_interband_ε2_from_800_to_2500_nm": 38}, "ground_state": {"method": "r²SCAN", "program": "dft", "energy_above_hull_meV_per_atom": 21, "magnetic_order": "none"}, "notes_on_the_results": {"notes": ["The free electrons' plasma energy is 4.37 eV (4.4 across c and 4.2 along c). The mean ε₁ first rises through zero at 3.02 eV, but with an ε₂ of 12 that is too damped to count as a plasmon. The mean ε has no plasmon up to 24 eV.", "The mean ε₂ of the transitions between bands is already over 1 at 0.3 eV, the lowest energy that is looked at, so no onset is given.", "At 633 nm, depending on the polarisation, it reflects 57% across c and 51% along c, a contrast of 6 points.", "The absorption of a small sphere of it in water has no strong, clear peak between 0.5 and 5 eV, but rises to 81 μm² per μm³ by 5 eV. The sphere's plasmon needs ε₁ near −3.5 and a small ε₂.", "From 5.74 eV to 6.97 eV, ε₁ is negative for one polarisation and positive for another, and that is the widest of several such stretches. But to count as hyperbolic it has to be larger in size than ε₂ in both, and no such range is 0.05 eV wide. Within that stretch it comes nearest at 6.00 eV, where ε is 0.41 + 4.7i across c and −0.76 + 4.3i along c."]}, "run_times": {"this_property": ["r²SCAN single point with independent-particle optics (13 atoms, 256 k-points, 128-point k-mesh for the optics, 215 bands, k·p interpolation between the k-points): 2.4 min on 4 vCPUs (Intel Xeon 6975P-C)."]}}